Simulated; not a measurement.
{"formula": "WFeP2", "space_group": "P6_3/mmc", "property": "magnetic ground state among collinear orders", "method": {"name": "r²SCAN", "program": "dft", "known_error": "On metals of V to Ni other than oxides and halides in our tests, it told rightly whether a magnet has a net moment or is an antiferromagnet in 82 of 96, made strong magnets' net moments 14% too large on average, and gave moments to 13 of 22 that have no magnetic order. Its competing phases and elements may have used any of our builds. Put on one zero, their energies agreed within 0.13 meV per atom in nine of ten, but about one magnetic run in fifty ended in another state."}, "notes": ["The moments are spins alone, and a site's is that within a sphere whose radius is about 0.4 of its atom's shortest bond.", "The values with spin–orbit coupling rest on a further run, with no atom moved and the spins started along c. All the others leave it out.", "r²SCAN puts the magnetic metals Cr, Fe and Co too low in energy beside many of their compounds, so one that has been made can seem unstable, most of all where that element is among its competing phases.", "Plain r²SCAN's moments in the antiferromagnetic metals that we tested were about right where the measured ones are large, but 1 to 2 μB too high where those are about 2 μB or less. Plain r²SCAN also gives moments, small or large, to many metals that have no magnetic order."], "caution": "Some of these results are doubtful; see the notes after them.", "values": {"magnetic_order": "antiferromagnetic", "kind_of_order_is_decided_in_this_method": true, "net_moment_μB_per_formula_unit": 0.0, "site_moments_μB": {"Fe": [1.8, -1.8]}, "with_spin_orbit": {"sizes_of_spin_moments_μB": {"Fe": 1.79}}, "without_it_on_the_same_k_points": {"sizes_of_spin_moments_μB": {"Fe": 1.8}}, "list_of_orders": [{"order": "the ground state's order (spins opposed in none of the Fe–Fe pairs at 3.24 Å and all at 5.91 Å)", "energy_meV_per_magnetic_atom": -10.8}, {"order": "spins opposed in none of the Fe–Fe pairs at 3.24 Å and half at 5.91 Å", "energy_meV_per_magnetic_atom": -5.7}, {"order": "parallel spins", "energy_meV_per_magnetic_atom": 0}, {"order": "spins opposed in 2/3 of the Fe–Fe pairs at 3.24 Å and all at 5.91 Å", "energy_meV_per_magnetic_atom": 59}]}, "structure": {"cell": {"a": 3.241, "c": 11.816}, "sites": [["W", "2b", 0, 0, 0.25], ["Fe", "2a", 0, 0, 0], ["P", "4f", "1/3", "2/3", 0.1163]], "relaxed_in": "r²SCAN", "starting_structure": "a calculated one from the Alexandria database"}, "ground_state": {"method": "r²SCAN", "program": "dft", "energy_above_hull_meV_per_atom": 25}, "notes_on_the_results": {"notes": ["By their coarse meshes of k-points, the list's energies can be several meV off.", "Spins are parallel out to 5.61 Å, and opposed in all of the Fe–Fe pairs at 5.91 Å and in none at 6.48 Å. The spins form alternating (001) layers, 5.9 Å apart.", "This is the lowest state found from 14 collinear starts. The list's distances and energies, per Fe, are from rougher runs with fewer k-points, on the structure relaxed from parallel spins. With the full k-points, and relaxed only where that promised a gain, this state lies 13.3 meV per Fe below parallel spins. Relaxing this order promised next to no gain, so its structure is the one to which the parallel start relaxed. The list leaves out further states, from +60 up."]}}